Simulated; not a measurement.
{"step": "AlF2I* → AlF2* + I*", "face": "D0₂₃-ZrAl₃(110)", "about": "Part of a network of reactions for the thermal atomic layer deposition of ZrAl3 on itself. The slab was cut from the crystal at rev-vdW-DF2's lattice (a = 4.007, c = 17.296 Å), and is 8.6 Å thick, with its lowest 57% of atoms held and Al outermost. In rev-vdW-DF2 it had the lowest surface energy of 26 endings of 5 low-index faces that aren't polar, each in its smallest cell, at chemical potentials midway between those of the film's equilibria with its two neighbouring solids. In rev-vdW-DF2's tests of this slab with Cl, CO and an adatom, a finer k-mesh than the energies' moved an energy of adsorption by up to 0.03 eV (1.9%), a wider cell (where the site was the same) by 0.01 eV (0.7%), and more held layers by 0.05 eV (3.6%), where the percentages are of those energies' mean size. The film is taken to be this form of the crystal, though it may grow in another, or be amorphous.", "method": "Plane-wave PAW DFT in our DFT code. rev-vdW-DF2 made the structures and vibrations, from starts that learned potentials proposed, and r²SCAN+rVV10, optB88-vdW and RPBE are single points on those structures. optB88-vdW is close kin to rev-vdW-DF2, so their agreement shows little, and RPBE has no dispersion, so it binds large fragments too weakly. A star marks what is adsorbed. Each fragment is alone in its cell on a clean face, where a film that grows is crowded and rough. Energies are electronic, with no zero-point energy unless they say so. The slab is Al66Zr18, with its lowest 48 atoms held, in a cell of 1.47 nm² by 25 Å, with a dipole correction. Its k-mesh is 2×2 shifted for structures and 3×3 shifted for energies, which are extrapolated from a Gaussian smearing of 0.2 eV. Each energy had a search for lower electronic states. rev-vdW-DF2's also tested for a magnet, and the other methods have spin only where it found one. Wavenumbers are with the slab held still, so by the reduced mass the stretch of a bond to one of its atoms is too low, by up to about half where that atom is much the lighter. Reactants and products are each at their lowest found, and apart, from runs that aren't among those timed here. Free molecules and solids were relaxed in rev-vdW-DF2 too, in cells and meshes of their own, and each method has one cutoff for them and the slab. Atoms count as bonded within 1.22 times the sum of their covalent radii plus 0.1 Å, and hollows of different stacking aren't told apart.", "search": "The learned potential PET-MAD began 18 scans and 40 guesses with the bonds half made, and refined the lowest, which it also tried at 24 other places. Another learned potential climbed from 32 copies of the lowest tops. DFT tried 3 of the lowest paths, and a lower one may exist. Moves between sites and conformers are taken to be faster than the step. One calculator jumped between all these structures, which is the likely cause of any warning on its trajectory's energy.", "known_errors": ["Against 15 barriers of small molecules on Ru, Rh, Ir and NiAl, derived from measurements (three are those of functionals that match molecular beams, one of them RPBE), the mean absolute error was 0.41 eV (46% of the mean size) in rev-vdW-DF2, 0.50 (55%) in r²SCAN+rVV10, 0.35 (39%) in optB88-vdW and 0.16 (18%) in RPBE. On average rev-vdW-DF2 put the 7 from the gas 0.56 eV (77%) too low, the 5 splittings on the surface 0.29 eV (31%) too low and the 3 recombinations 0.28 eV (22%) too high. In rev-vdW-DF2, 29 differences between them of over 0.2 eV (0.87 on average) were 58% off, and 86% had the right sign. So rev-vdW-DF2 missed our pass mark (0.2 eV and 25%, with differences under 50% off and 85% right in sign). RPBE met it. Trends between faces are barely tested. No measured case had a halogen, a precursor or a large ligand, or was on Mo or a silicide.", "In all 26 whole reactions that were checked against tabulated enthalpies (of metal halides, carbonyls and RuO₄), all four methods put the way from the gaseous precursor to the film too far uphill, by a mean 1.6 to 1.9 eV a molecule (47% to 57% of the mean size). Their spread doesn't show this error, and how it's shared among the steps is unknown.", "A random 162 steps were searched again on PET-MAD alone, about three times as hard and from another seed. In rev-vdW-DF2 its top was over 0.1 eV lower (about 14% of a typical barrier) in 24, and that much higher in 11. Only 10 of the lower ones were converged saddles that lead to the products, and those were at most 0.5 eV lower.", "As a test of the program alone, VASP made r²SCAN+rVV10 single points on the same structures for 1099 steps of smaller fragments without spin. Its barriers differed from our DFT code's by a mean 0.004 eV (0.6% of their mean size), and by at most 0.03."], "outcome": "The top is a saddle that was converged on DFT's forces, with a negative curvature along its mode. DFT relaxations from its two sides gave the structures before and after it. Those could stop at 0.05 eV/Å, so either may be a shelf and no true minimum.", "top_above_the_reactants_eV": {"rev-vdW-DF2": 0.08, "r²SCAN+rVV10": 0.1, "optB88-vdW": 0.1, "RPBE": 0.06, "range": "0.04 eV, of values near zero (0.02 eV without RPBE)"}, "top_above_the_free_molecule_eV": {"rev-vdW-DF2": -2.35, "r²SCAN+rVV10": -2.55, "optB88-vdW": -2.34, "RPBE": -1.66, "range": "0.89 eV, 40% of their mean size (0.21 eV without RPBE)", "signs": "agree"}, "reaction_energy_eV": {"rev-vdW-DF2": 0.01, "r²SCAN+rVV10": 0.06, "optB88-vdW": 0.04, "RPBE": -0.06, "range": "0.12 eV, of values near zero (0.05 eV without RPBE)", "signs": "differ, but only by RPBE's"}, "rates": {"about": "By transition-state theory, at kT/h over the highest in free energy of the top and the two sides, with no tunnelling, diffusion or count of equivalent paths. Where two fragments meet, a constant is per site, and is to be multiplied by both coverages. The adsorbate's atoms vibrate harmonically on a rigid slab, with imaginary modes and those under 50 cm⁻¹ raised to that, which understates the entropy of what is loosely bound.", "°C": [200, 300, 400], "forward": {"rev-vdW-DF2_zero_point_change_to_the_top_eV": -0.01, "rev-vdW-DF2_prefactor_over_the_top_at_300_°C_per_s": "5.2e+12", "log10_rate_constant_per_s": {"rev-vdW-DF2": [11.9, 12.1, 12.2], "r²SCAN+rVV10": [11.7, 11.9, 12.0], "optB88-vdW": [11.8, 11.9, 12.1], "RPBE": [12.2, 12.3, 12.4], "range": [0.5, 0.4, 0.4], "range_without_RPBE": [0.2, 0.2, 0.2]}}, "backward": {"rev-vdW-DF2_zero_point_change_to_the_top_eV": 0.0, "rev-vdW-DF2_prefactor_over_the_top_at_300_°C_per_s": "8.7e+11", "log10_rate_constant_per_s": {"rev-vdW-DF2": [11.2, 11.3, 11.4], "r²SCAN+rVV10": [11.6, 11.6, 11.7], "optB88-vdW": [11.3, 11.4, 11.5], "RPBE": [10.7, 10.9, 11.0], "range": [0.9, 0.7, 0.7], "range_without_RPBE": [0.4, 0.3, 0.3]}}, "from_the_gas": {"about": "Of an ideal gas that is trapped at every collision, and then either leaves or takes this step, on 15 sites a nm².", "collisions_per_site_and_s_at_10_Pa": [5800.0, 5300.0, 4900.0], "log10_chance_per_collision": {"rev-vdW-DF2": [0.0, 0.0, 0.0], "r²SCAN+rVV10": [0.0, 0.0, 0.0], "optB88-vdW": [0.0, 0.0, 0.0], "RPBE": [0.0, 0.0, 0.0], "range": [0.0, 0.0, 0.0], "range_without_RPBE": [0.0, 0.0, 0.0]}}}, "in_rev-vdW-DF2": {"apart": {"AlF2I*": "Al to 3 Al and 1 Zr; F to 1 Al (×2)", "AlF2*": "Al to 4 Al and 1 Zr; F to 1 Al", "I*": "I to 2 Al"}, "along_the_path": {"before": {"eV_against_the_top_on_the_structures_mesh": 0.0, "parting_Al1–I4_Å": 2.83, "bonded": "Al to 3 Al and 1 Zr; F to 1 Al; I to 1 Al"}, "top": {"eV_against_the_top_on_the_structures_mesh": 0.0, "parting_Al1–I4_Å": 2.9, "bonded": "Al to 3 Al and 1 Zr; F to 1 Al; I to 1 Al"}, "after": {"eV_against_the_top_on_the_structures_mesh": -0.11, "parting_Al1–I4_Å": 3.72, "bonded": "Al to 3 Al and 1 Zr; F to 1 Al; I to 2 Al"}}, "at_the_top": {"bonds_to_the_slab_Å": {"Al1–Al(s)": [2.83, 2.92, 3.1], "Al1–Zr(s)": [2.84], "F2–Al(s)": [1.89], "I4–Al(s)": [2.72]}, "own_bonds_Å": {"Al1–F2": 1.84, "Al1–F3": 1.68, "Al1–I4": 2.9}, "bader_charge_e": -1.17, "bader_charges_e": {"Al1": 1.39, "F2": -0.97, "F3": -0.89, "I4": -0.7}, "work_function_eV": {"clean": 4.21, "with_it": 4.69}, "d_band_centre_of_the_bonded_atoms_when_clean_eV": 1.24, "largest_move_of_a_slab_atom_Å": 0.16, "wavenumbers_cm-1": "3i 39 85 94 115 128 154 205 212 342 468 764", "structure_Å": "Al1 0.00 0.00 1.34; F2 0.30 -1.80 1.62; F3 0.85 0.76 2.57; I4 -2.58 0.03 2.65; Zr(s) -0.02 0.35 -1.47; Al(s) -2.48 0.83 0.05; Al(s) 2.59 -0.18 -0.35; Al(s) 0.54 -2.33 -0.17"}}, "notes": ["No barrier was sought between the gas and its adsorbed state."], "run_times": ["a search for a fragment's poses with the learned potential PET-MAD (88 atoms): 470 s on 16 vCPUs (AMD EPYC).", "a search for a step's saddles with the learned potential PET-MAD (88 atoms): 927 s on 16 vCPUs (Intel Xeon).", "rev-vdW-DF2 search for a saddle and its ends in our DFT code, with the learned potential PET-MAD choosing the steps (88 atoms): 459 s on 16 vCPUs (AMD EPYC).", "rev-vdW-DF2 relaxation of a slab in our DFT code (84 atoms): 34 s on 16 vCPUs (Intel Xeon).", "rev-vdW-DF2 single point on a slab in our DFT code, with a search for lower electronic states, 3 runs (84 to 88 atoms): 63 to 272 s each on 16 vCPUs (AMD EPYC, Intel Xeon).", "r²SCAN+rVV10 single point on a slab in our DFT code, with a search for lower electronic states, 2 runs (84 to 88 atoms): 99 to 201 s each on 16 vCPUs (AMD EPYC, Intel Xeon).", "optB88-vdW single point on a slab in our DFT code, with a search for lower electronic states, 2 runs (84 to 88 atoms): 48 to 56 s each on 16 vCPUs (AMD EPYC, Intel Xeon).", "RPBE single point on a slab in our DFT code, with a search for lower electronic states, 2 runs (84 to 88 atoms): 31 to 36 s each on 16 vCPUs (AMD EPYC).", "searches for saddles and their ends with a learned potential, and not DFT (88 atoms): 32 s on one shared H100.", "rev-vdW-DF2 force constants of an adsorbate by finite differences in our DFT code (88 atoms): 402 s on 16 vCPUs (Intel Xeon)."]}